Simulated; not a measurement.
{"formula": "CsAtBr4", "space_group": "C2/c", "property": "spin–orbit splittings at the band edges", "method": {"name": "r²SCAN with spin–orbit coupling", "program": "dft", "known_error": "In our tests on 11 semiconductors with no atom heavier than tellurium, r²SCAN's split-off energies were typically 5% under the measured ones (in Carrier and Wei, arXiv:cond-mat/0403409), while its gaps are usually too narrow, and its spin splittings have had only one test against measurement (Sakano et al., arXiv:1205.3005)."}, "notes": ["The bands, and so the gap, were made self-consistent with spin–orbit coupling, with no atom moved.", "The crystal has an inversion, which with time reversal keeps every level twofold, so no band's spins are split.", "The remaining notes are on the crystal's structure and ground state.", "Nearly all the compounds of At from which the hull is built are copies of like elements' compounds, so a missing competing phase is likelier than usual.", "Spin–orbit coupling, left out unless a result names it, is strong in At. In our r²SCAN tests it raised four astatides' formation energies by 0.2 eV per At atom, lowered KAtF₄'s by as much, and narrowed the astatides' gaps by up to 0.9 eV.", "The gap of a halide in r²SCAN+rVV10 is typically 25 to 35% too narrow, by our tests.", "With spin–orbit coupling a gap in r²SCAN+rVV10 is usually too narrow, so it needn't be nearer the real one than the gap without."], "structure": {"cell": {"a": 13.254, "b": 6.176, "c": 11.276, "beta": 96.46}, "sites": [["Cs", "4e", 0, 0.2503, 0.25], ["At", "4c", 0.25, 0.25, 0], ["Br", "8f", 0.0461, 0.2462, 0.923], ["Br", "8f", 0.2238, 0.0917, 0.6515]], "relaxed_in": "r²SCAN+rVV10", "starting_structure": "a guess, made by putting other elements into another crystal's structure, with its cell estimated from like compounds, by learned potentials and a fit to DFT's volumes"}, "values": {"r²SCAN_gap_without_the_coupling_eV": 2.19, "r²SCAN_gap_with_the_coupling_eV": 1.96, "valence_top_at": "Γ", "conduction_bottom_at": "Γ", "valence_spin_splitting_meV": 0, "valence_spin_splitting_coefficient_α_eV_Å": 0, "conduction_spin_splitting_meV": 0, "conduction_spin_splitting_coefficient_α_eV_Å": 0}, "ground_state": {"method": "r²SCAN+rVV10", "program": "dft", "energy_above_hull_meV_per_atom": 0, "magnetic_order": "none"}, "notes_on_the_results": {"notes": ["Without the coupling, neither edge is a threefold level that lies clear of the other bands, so no split-off energy is given."]}, "run_times": {"this_property": ["r²SCAN single point, 2 runs (12 atoms): 9 s (24 k-points) and 21 s (96 k-points) on 4 vCPUs (Intel Xeon).", "r²SCAN single point with band energies, 3 runs (12 atoms, 24 k-points): from 14 s (bands at 48 k-points) to 29 s (bands at 65 k-points) on 16 vCPUs (Intel Xeon), summing to 62 s.", "r²SCAN+SOC single point with band energies (12 atoms, 24 k-points, with a search for the band edges over many further k-points): 7.5 min on 16 vCPUs (Intel Xeon).", "Together these used 2.3 vCPU-hours."]}}